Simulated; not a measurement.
{"formula": "BaSr2As2", "space_group": "P-3m1", "property": "refractive index and optical absorption", "method": {"name": "r²SCAN+rVV10 by independent particles, moved to HSE06's gap, without excitons, local fields, phonons or spin–orbit coupling", "program": "dft", "known_error": "In our tests on 54 crystals with direct gaps over 1.2 eV, it missed the refractive index measured below the gap by 3% on average, while Abbe numbers were about a quarter too high, and absorption near the edge was often only half the measured."}, "notes": ["The onsets share the error of HSE06's gap. In our tests on 150 semiconductors to which it gave 1 to 4 eV, HSE06 missed the measured gap by 0.3 eV on average, and was up to about 1 eV too narrow in ionic ones.", "The remaining notes are on the crystal's structure and ground state.", "The gap in r²SCAN+rVV10 is typically 20 to 30% too narrow, by our tests."], "structure": {"cell": {"a": 5.116, "c": 7.905}, "sites": [["Ba", "1a", 0, 0, 0], ["Sr", "2d", "1/3", "2/3", 0.3496], ["As", "2d", "1/3", "2/3", 0.7591]], "relaxed_in": "r²SCAN+rVV10", "starting_structure": "a calculated one from the Alexandria database"}, "values": {"refractive_index_at_long_wavelengths": 2.57, "electronic_permittivity": 6.61, "refractive_index_at_589_nm": 3.08, "refractive_index_at_589_nm_by_polarisation": {"across c": 3.08, "along c": 3.07}, "birefringence_at_long_wavelengths": 0.043, "birefringence_at_589_nm": 0.002, "abbe_number": null, "onset_of_direct_absorption_at_1_per_μm_eV": 2.16, "onset_above_band_gap_eV": 0.14, "onset_of_direct_absorption_at_10_per_μm_eV": 2.51, "direct_absorption_at_589_nm_per_μm": 0, "efficiency_of_an_ideal_solar_cell_0.5_μm_thick_by_direct_absorption_percent": 17.7}, "ground_state": {"method": "r²SCAN+rVV10", "program": "dft", "energy_above_hull_meV_per_atom": 2, "magnetic_order": "none"}, "notes_on_the_results": {"notes": ["Every transition is moved up by 0.39 eV, which makes the least direct gap 2.15 eV, as in HSE06. The band gap in HSE06 is 2.03 eV, and without phonons nothing is absorbed between the two.", "The transition across r²SCAN+rVV10's least direct gap, at M, is weak: its Kane energy 2|p|²/m is 0.81 eV, as a mean over polarisations (1.2 across c and 0.00 along c). The first transition at that point whose mean Kane energy is 1 eV or more lies 0.94 eV higher.", "Some polarisation reaches 1 per μm at 2.15 eV, and at 2.40 eV all of them do, a spread of 0.24 eV. By axis, it is first reached at 2.15 eV across c and 2.40 eV along c.", "Up to 9 eV, the mean ε₂, smoothed, has peaks of 9.6 at 3.5 eV, 7.8 at 4.8 eV, 7.8 at 5.9 eV and 2.7 at 7.5 eV.", "The mean index rises by 0.5835 from 656 to 486 nm, for an Abbe number of 3.6, which doesn't count, since the crystal absorbs at or near those wavelengths.", "Sunlight (AM1.5G) offers 14.0 mA/cm² above the band gap of 2.03 eV, of which a film 500 nm thick on a mirror, with no reflection at its front, absorbs 11.2 by direct transitions. With only the radiative loss of a perfect absorber with that gap, a film's efficiency would be 17.7%."]}, "run_times": {"this_property": ["HSE06 single point with band energies (5 atoms, 75 k-points, bands at 6 k-points): 15 s on 16 vCPUs (AMD EPYC).", "r²SCAN+rVV10 single point with independent-particle optics, 2 runs (5 atoms, 144 k-points): 17 s (1 k-point for the optics, 26 empty bands) and 3.3 min (47 empty bands) on 4 vCPUs (AMD EPYC).", "Together these used 18 vCPU-minutes."]}}